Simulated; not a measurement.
{"formula": "BaTe2", "space_group": "I4/mcm", "property": "effective masses", "method": {"name": "r²SCAN+rVV10 without spin–orbit coupling or phonons, as the bare bands' conductivity masses, averaged over each edge's carriers at 300 K", "program": "The DFT code and BoltzTraP2 26.3.1", "known_error": "In our tests against HSE06 with spin–orbit coupling, r²SCAN's mean masses were 8% off for the electrons of 12 semiconductors and 13% off for the holes of nine, which were mostly too light."}, "notes": ["A carrier's mass is the harmonic mean over directions.", "The distance to the next band is the least at one k-point, among the states within 0.1 eV of the edge.", "Spin–orbit coupling on its heavy atoms can change the masses markedly.", "Coordinates of k are in the reciprocal axes of the conventional cell.", "The remaining notes are on the crystal's structure and ground state.", "Without spin–orbit coupling, a narrow gap in r²SCAN+rVV10 of a compound of Sb, Te, Hg or Tl can be too wide as well as too narrow."], "caution": "The crystal's structure or ground state is in some doubt; see the notes after the results.", "structure": {"cell": {"a": 7.204, "c": 8.925}, "sites": [["Ba", "4a", 0, 0, 0.25], ["Te", "8h", 0.1368, 0.6368, 0]], "relaxed_in": "r²SCAN+rVV10", "starting_structure": "a calculated one from the Materials Project"}, "values": {"electron_mass_mₑ": 0.46, "electron_masses_by_direction_mₑ": {"in the ab plane": 0.34, "along c": 1.6}, "electron_density_of_states_mass_mₑ": 1.7, "effective_density_of_conduction_states_at_300_K_per_cm3": 5.4e+19, "conduction_bottom_at": "near k = (0.28, 0.28, 0)", "distance_to_the_next_conduction_band_eV": 0.64, "hole_mass_mₑ": 0.42, "hole_masses_by_direction_mₑ": {"in the ab plane": 0.31, "along c": 1.8}, "hole_density_of_states_mass_mₑ": 0.54, "effective_density_of_valence_states_at_300_K_per_cm3": 9.8e+18, "valence_top_at": "zone-boundary point k = (0, 0, 1)", "distance_to_the_next_valence_band_eV": 1.07}, "ground_state": {"method": "r²SCAN+rVV10", "program": "dft", "energy_above_hull_meV_per_atom": 0, "magnetic_order": "none"}, "notes_on_the_results": {"notes": ["The remaining notes are on the crystal's structure and ground state.", "Learned potentials relaxed some other structures of this formula and put them higher, and DFT didn't calculate them, so one may still be lower."]}, "run_times": {"this_property": ["r²SCAN+rVV10 single point with band energies, 2 runs (6 atoms, 5×5×5 k-mesh): 7 s (bands at 1 k-point) and 10 s (bands at 30 k-points) on 4 vCPUs (AMD EPYC).", "r²SCAN+rVV10 single point with band energies, 5 runs (6 atoms, 5×5×5 k-mesh): from 8 s (bands at 173 k-points) to 11 s (bands at 320 k-points) on 16 vCPUs (AMD EPYC), summing to 51 s.", "BoltzTraP2, band interpolation and Boltzmann transport (6 atoms, 3 bands, 676 irreducible k-points): 14 s on 4 vCPUs (Intel Xeon).", "Together these used 16 vCPU-minutes."]}}